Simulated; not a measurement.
{"material": "amorphous Ge₂₉Sb₁₂Se₃₇S₂₂", "nominal_atomic_percent": {"Ge": 29.0, "S": 22.0, "Sb": 12.0, "Se": 37.0}, "how_its_cells_were_made": "A learned potential (a NEP) cooled 6 melts of about 100 atoms (starting temperature 1200 K) at 0.7 K/ps, under 0.3 GPa, and another, PET-MAD, annealed them. VASP, in r²SCAN+rVV10 without spin, then relaxed each glass's atoms and volume at 0 K. The melts were cooled under a load, which was chosen to bring six trial glasses near their measured densities. So fast a quench leaves more disorder than a real glass has, and the composition may really crystallise or unmix.", "cell": "Number 1 of 6. One cell's values scatter about the glass's.", "atoms_in_the_cell": {"Ge": 29, "S": 22, "Sb": 12, "Se": 37}, "structure": {"method": "A learned potential's quench, last relaxed in r²SCAN+rVV10 by our DFT code.", "cubic_cell_side_angstrom": 14.118, "positions_angstrom": {"Ge": [[0.22, 12.55, 5.63], [13.13, 6.64, 13.65], [2.88, 11.23, 11.36], [8.49, 2.84, 8.56], [7.21, 9.89, 3.48], [2.77, 10.98, 6.24], [14.11, 1.21, 9.82], [5.03, 0.87, 14.09], [9.28, 10.6, 6.17], [11.12, 1.82, 1.47], [0.13, 2.75, 2.64], [0.91, 4.42, 10.84], [8.51, 13.59, 7.98], [6.01, 2.05, 6.25], [12.47, 8.85, 0.28], [11.19, 2.87, 4.83], [3.09, 1.16, 2.75], [2.93, 7.73, 4.49], [5.23, 11.84, 9.37], [8.51, 4.64, 6.91], [10.73, 5.64, 2.43], [10.67, 11.85, 13.03], [8.69, 5.93, 10.17], [0.95, 8.07, 2.11], [13.3, 13.1, 2.35], [5.16, 9.16, 12.23], [13.39, 12.71, 11.47], [6.11, 12.1, 5.76], [3.35, 5.53, 12.47]], "S": [[6.42, 13.15, 14.09], [2.23, 3.48, 2.36], [1.32, 1.53, 8.01], [6.83, 9.15, 1.39], [4.33, 12.51, 7.09], [3.57, 13.1, 10.38], [7.17, 10.59, 7.02], [2.3, 7.52, 12.54], [0.33, 6.09, 1.27], [11.32, 0.17, 2.92], [0.2, 9.87, 1.04], [4.07, 5.78, 4.7], [12.56, 12.77, 13.69], [3.96, 10.92, 13.25], [1.9, 3.85, 12.77], [0.74, 0.8, 3.55], [9.96, 3.26, 2.75], [9.9, 1.3, 7.93], [5.48, 11.32, 3.77], [8.36, 5.88, 1.55], [13.15, 4.06, 4.04], [10.84, 6.46, 9.73]], "Sb": [[13.78, 7.96, 8.23], [11.07, 8.79, 8.88], [2.31, 4.12, 5.09], [7.2, 12.67, 11.47], [8.33, 13.94, 1.38], [13.36, 5.35, 7.6], [6.72, 3.79, 13.58], [6.25, 6.95, 2.47], [2.93, 3.82, 9.17], [13.52, 0.85, 6.59], [0.26, 7.01, 11.25], [9.25, 7.7, 14.11]], "Se": [[7.3, 0.05, 5.42], [10.38, 8.53, 6.37], [9.63, 1.32, 13.8], [12.69, 13.75, 8.81], [7.1, 7.91, 4.74], [3.7, 1.97, 5.79], [5.4, 2.08, 12.09], [2.84, 0.24, 0.43], [7.44, 6.35, 8.17], [12.67, 11.59, 4.3], [0.57, 7.73, 4.48], [11.32, 9.59, 12.4], [3.85, 8.88, 6.34], [10.95, 8.61, 2.04], [10.46, 12.31, 7.18], [9.16, 11.14, 3.87], [12.99, 3.28, 10.39], [3.3, 8.53, 2.28], [2.2, 12.07, 4.26], [8.98, 3.61, 10.71], [6.2, 2.1, 8.6], [4.04, 9.66, 9.87], [7.48, 6.74, 11.97], [4.54, 5.44, 10.43], [0.88, 0.41, 11.83], [9.77, 13.01, 11.16], [13.18, 2.52, 0.53], [1.93, 5.62, 7.51], [10.98, 5.53, 13.89], [7.44, 10.18, 11.73], [10.51, 5.19, 5.78], [0.89, 11.28, 7.59], [7.15, 3.79, 5.13], [6.07, 2.25, 1.61], [0.62, 10.63, 11.36], [4.77, 5.42, 0.21], [9.29, 11.56, 0.76]]}}, "density": {"method": "The volume that VASP's r²SCAN+rVV10 gave after the learned potential's quench.", "known_error": "It was about 4% under the measured density in 32 chalcogenide glasses and films.", "g_per_cm3": 4.25}, "thermal_conductivity": {"method": "Calculated by the harmonic theory of Allen and Feldman, in r²SCAN+rVV10 without spin, by our plane-wave PAW DFT code. That relaxed the cell's atoms again at its volume, to 0.003 eV/Å, and found its force constants by perturbation theory, at 300 eV and Γ. They were interpolated to 4×4×4 wavevectors, with the long-ranged forces of the Born charges. A mode's diffusivity sums its couplings to the others by the heat flux, and we gave that sum's delta function a Gaussian's standard deviation of 0.45 meV, which is four spacings of the lower half of the modes. The modes have Bose–Einstein statistics, and the structure is frozen at every temperature. Anharmonicity, the long free paths of sound waves, any electrons' heat and a film's interfaces are left out.", "known_error": "It usually reads low, and it failed its check on changes. For about 35 chalcogenide glasses and films at room temperature, it gave a median of about 0.75 of the measured value, and 0.6 to 1.15 for eight in ten. Most bulk selenides read about 0.7, as did Ge₂Sb₂Te₅, the best-measured film, while one laboratory's films and two Te-rich glasses mostly read high. It followed the changes among bulk Ge–Ga–Se glasses, but among like tellurides it did worse than assuming none. Other temperatures are unchecked, and many such glasses soften or crystallise below 600 K.", "at_300_k_w_per_m_k": 0.165, "along_x_y_and_z_at_300_k_w_per_m_k": [0.183, 0.159, 0.151], "by_temperature_w_per_m_k": {"100 K": 0.145, "150 K": 0.156, "200 K": 0.16, "250 K": 0.163, "300 K": 0.165, "400 K": 0.166, "500 K": 0.167, "600 K": 0.167}}, "dielectric_response": {"method": "Perturbation theory in r²SCAN+rVV10 by our DFT code, on one shifted k-point, with the ions' part from the harmonic modes at Γ. One soft mode can dominate that part in a cell.", "known_error": "These weren't checked against measurements, and defect levels in a quenched cell's gap can inflate them. In 99 chalcogenide cells the electronic constant was a median 6% above that of a method in VASP, and the static one 9%. In this cell, the program warned that the k-points may be too few for this response.", "electronic_dielectric_constant": 8.29, "static_dielectric_constant": 15.3, "mean_born_charges_e": {"Ge": 2.41, "S": -1.86, "Sb": 2.34, "Se": -1.55}}, "run_times": ["r²SCAN+rVV10 relaxation, perturbation theory with a field and Allen–Feldman sums in our DFT code (100 atoms): 928 s on 16 vCPUs (AMD EPYC)."]}